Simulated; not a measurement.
{"series": "Ions by the loss of CO from M(allyl)(CO)2, in the gas", "what_changes": "the central atom, M", "about": "These values are gathered from the members' own records, and the series may have further members that aren't given here. A pair of members is compared in the methods that have both. The methods disagree on it if two put it in opposite orders, each by more than any stated margin, and it's otherwise too close to tell if one is within that margin. Signs are counted likewise. A percentage is null where the mean size is within the margin. Agreement between methods doesn't show that they're right.", "quantities": [{"quantity": "the threshold at 0 K of dissociative ionisation, in eV", "methods_and_checks": ["A threshold is the least energy that an electron has to bring for the parts at rest, with no barrier or resonance calculated, and a negative one means that the step gives out energy. Single points in PySCF, in a triple-zeta basis with diffuse functions (quadruple zeta for CCSD(T)), on ωB97X-D3(BJ) structures, with a shared spin–orbit shift and, unless the value is vertical, zero-point energy. A member may never have been made. Each ion has the lowest form that any start reached. Other isomers weren't searched for, and may lie lower. The check that follows covers only the members that are marked as within it. On 16 measured thresholds of dissociative ionisation (of halomethanes, three hydrides and three carbonyls), ωB97M-V is off by a mean of 0.25 eV (2.1%), which passes the limit of 3% that was set beforehand, as do its trends."], "members": [{"member": "e⁻ + Mo(allyl)(CO)2 → Mo(allyl)(CO)⁺ + CO + 2 e⁻", "note": "The methods disagree on the spin of Mo(allyl)(CO)⁺: the triplet is lower in r²SCAN-D4 and B2GP-PLYP-D3(BJ), by up to 0.05 eV. The relaxed Mo(allyl)(CO)⁺ is taken as the quintet in every method. CCSD(T) is unsure, since its triples move it by 0.82 eV for this value. Its own record has more doubts.", "ωB97M-V": 7.93, "PBE0-D3(BJ)": 8.44, "r²SCAN-D4": 8.69, "B2GP-PLYP-D3(BJ)": 8.59, "CCSD(T)": 8.26}, {"member": "e⁻ + Ru(allyl)(CO)2 → Ru(allyl)(CO)⁺ + CO + 2 e⁻", "ωB97M-V": 8.87, "PBE0-D3(BJ)": 9.19, "r²SCAN-D4": 9.32, "B2GP-PLYP-D3(BJ)": 9.12, "CCSD(T)": 8.93}, {"member": "e⁻ + Co(allyl)(CO)2 → Co(allyl)(CO)⁺ + CO + 2 e⁻", "note": "ωB97M-V is 0.93 eV from CCSD(T) for this value, so the main value is unsure. CCSD(T) is unsure, since its triples move it by 1.16 eV for this value. Its own record has more doubts.", "ωB97M-V": 8.1, "PBE0-D3(BJ)": 8.49, "r²SCAN-D4": 9.17, "B2GP-PLYP-D3(BJ)": 9.9, "CCSD(T)": 9.02}, {"member": "e⁻ + Rh(allyl)(CO)2 → Rh(allyl)(CO)⁺ + CO + 2 e⁻", "note": "ωB97M-V is 0.36 eV from CCSD(T) for this value, so the main value is unsure.", "ωB97M-V": 9.04, "PBE0-D3(BJ)": 9.4, "r²SCAN-D4": 9.7, "B2GP-PLYP-D3(BJ)": 9.7, "CCSD(T)": 9.4}, {"member": "e⁻ + Ir(allyl)(CO)2 → Ir(allyl)(CO)⁺ + CO + 2 e⁻", "ωB97M-V": 9.72, "PBE0-D3(BJ)": 10.13, "r²SCAN-D4": 10.34, "B2GP-PLYP-D3(BJ)": 10.27, "CCSD(T)": 10.0}], "agreement": {"margin": 0.05, "all methods": {"on_each_member's_sign": {"agree": 5, "disagree": 0}, "on_each_pair's_order": {"agree": 7, "disagree": 2, "too_close_to_tell": 1}}, "PBE0-D3(BJ) against ωB97M-V": {"on_each_member's_sign": {"agree": 5, "disagree": 0}, "on_each_pair's_order": {"agree": 9, "disagree": 0, "too_close_to_tell": 1}, "mean_difference": 0.398, "mean_absolute_difference_as_percent_of_the_mean_size": 4.6, "mean_absolute_difference_in_changes_between_members_as_percent_of_their_mean_size": 9.5}, "r²SCAN-D4 against ωB97M-V": {"on_each_member's_sign": {"agree": 5, "disagree": 0}, "on_each_pair's_order": {"agree": 10, "disagree": 0}, "mean_difference": 0.712, "mean_absolute_difference_as_percent_of_the_mean_size": 8.2, "mean_absolute_difference_in_changes_between_members_as_percent_of_their_mean_size": 30.5}, "B2GP-PLYP-D3(BJ) against ωB97M-V": {"on_each_member's_sign": {"agree": 5, "disagree": 0}, "on_each_pair's_order": {"agree": 8, "disagree": 2}, "mean_difference": 0.784, "mean_absolute_difference_as_percent_of_the_mean_size": 9.0, "mean_absolute_difference_in_changes_between_members_as_percent_of_their_mean_size": 71.0}, "CCSD(T) against ωB97M-V": {"on_each_member's_sign": {"agree": 5, "disagree": 0}, "on_each_pair's_order": {"agree": 9, "disagree": 1}, "mean_difference": 0.39, "mean_absolute_difference_as_percent_of_the_mean_size": 4.5, "mean_absolute_difference_in_changes_between_members_as_percent_of_their_mean_size": 39.8}}}, {"quantity": "the threshold at 0 K of dissociative attachment, with the electron on what remains, in eV", "methods_and_checks": ["A threshold is the least energy that an electron has to bring for the parts at rest, with no barrier or resonance calculated, and a negative one means that the step gives out energy. Single points in PySCF, in a triple-zeta basis with diffuse functions (quadruple zeta for CCSD(T)), on ωB97X-D3(BJ) structures, with a shared spin–orbit shift and, unless the value is vertical, zero-point energy. A member may never have been made. Each ion has the lowest form that any start reached. Other isomers weren't searched for, and may lie lower. Thresholds of attachment aren't checked against measurements."], "members": [{"member": "e⁻ + Mo(allyl)(CO)2 → Mo(allyl)(CO)⁻ + CO", "note": "The methods disagree on the spin of Mo(allyl)(CO)⁻: the quintet is lower in ωB97M-V, by up to 0.03 eV. The relaxed Mo(allyl)(CO)⁻ is taken as the triplet in every method. The quartet of Mo(allyl)(CO)2 lies too close to its doublet to be sure of its spin. Its own record has more doubts.", "ωB97M-V": 0.84, "PBE0-D3(BJ)": 1.0, "r²SCAN-D4": 1.03, "B2GP-PLYP-D3(BJ)": 1.02, "CCSD(T)": 0.68}, {"member": "e⁻ + Ru(allyl)(CO)2 → Ru(allyl)(CO)⁻ + CO", "note": "The triplet of Ru(allyl)(CO)⁻ lies too close to its singlet to be sure of its spin.", "ωB97M-V": 1.08, "PBE0-D3(BJ)": 1.24, "r²SCAN-D4": 1.23, "B2GP-PLYP-D3(BJ)": 0.74, "CCSD(T)": 0.75}, {"member": "e⁻ + Co(allyl)(CO)2 → Co(allyl)(CO)⁻ + CO", "note": "ωB97M-V is 0.54 eV from CCSD(T) for this value, so the main value is unsure. CCSD(T) is unsure, since its triples move it by 0.65 eV for this value. Its own record has more doubts.", "ωB97M-V": 0.35, "PBE0-D3(BJ)": 0.59, "r²SCAN-D4": 0.9, "B2GP-PLYP-D3(BJ)": 2.05, "CCSD(T)": 0.89}, {"member": "e⁻ + Rh(allyl)(CO)2 → Rh(allyl)(CO)⁻ + CO", "ωB97M-V": 1.0, "PBE0-D3(BJ)": 1.13, "r²SCAN-D4": 1.14, "B2GP-PLYP-D3(BJ)": 1.09, "CCSD(T)": 0.96}, {"member": "e⁻ + Ir(allyl)(CO)2 → Ir(allyl)(CO)⁻ + CO", "ωB97M-V": 1.29, "PBE0-D3(BJ)": 1.46, "r²SCAN-D4": 1.45, "B2GP-PLYP-D3(BJ)": 1.36, "CCSD(T)": 1.18}], "agreement": {"margin": 0.05, "all methods": {"on_each_member's_sign": {"agree": 5, "disagree": 0}, "on_each_pair's_order": {"agree": 4, "disagree": 6}}, "PBE0-D3(BJ) against ωB97M-V": {"on_each_member's_sign": {"agree": 5, "disagree": 0}, "on_each_pair's_order": {"agree": 10, "disagree": 0}, "mean_difference": 0.172, "mean_absolute_difference_as_percent_of_the_mean_size": 18.9, "mean_absolute_difference_in_changes_between_members_as_percent_of_their_mean_size": 10.8}, "r²SCAN-D4 against ωB97M-V": {"on_each_member's_sign": {"agree": 5, "disagree": 0}, "on_each_pair's_order": {"agree": 10, "disagree": 0}, "mean_difference": 0.238, "mean_absolute_difference_as_percent_of_the_mean_size": 26.1, "mean_absolute_difference_in_changes_between_members_as_percent_of_their_mean_size": 40.6}, "B2GP-PLYP-D3(BJ) against ωB97M-V": {"on_each_member's_sign": {"agree": 5, "disagree": 0}, "on_each_pair's_order": {"agree": 4, "disagree": 6}, "mean_difference": 0.34, "mean_absolute_difference_as_percent_of_the_mean_size": 52.2, "mean_absolute_difference_in_changes_between_members_as_percent_of_their_mean_size": 197.6}, "CCSD(T) against ωB97M-V": {"on_each_member's_sign": {"agree": 5, "disagree": 0}, "on_each_pair's_order": {"agree": 7, "disagree": 3}, "mean_difference": -0.02, "mean_absolute_difference_as_percent_of_the_mean_size": 25.9, "mean_absolute_difference_in_changes_between_members_as_percent_of_their_mean_size": 87.7}}}]}